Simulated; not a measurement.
{"formula": "Mg11In9Ga4", "space_group": "Cmmm", "property": "plasma frequency and Fermi velocity", "method": {"name": "r²SCAN", "program": "The DFT code and BoltzTraP2 26.3.1", "known_error": "In our tests on 28 metals, its plasma frequencies missed the measured ones by 13% in the median and were mostly too high, most of all in the magnets Fe and FeSn, at 1.7 and 2.6 times the measured."}, "notes": ["BoltzTraP2 interpolated the bands from 9280 irreducible k-points. The sums over the Fermi surface are at 300 K, without spin–orbit coupling. The plasma frequency is Drude's, unscreened. All electrons are taken to have one mean free path λ, which isn't calculated. Correlations that make electrons heavier are left out."], "caution": "The crystal's structure or ground state is in some doubt; see the notes after the results.", "structure": {"cell": {"a": 14.687, "b": 21.783, "c": 3.253}, "sites": [["Mg", "2a", 0, 0, 0], ["Mg", "4g", 0.3005, 0, 0], ["Mg", "4i", 0, 0.1559, 0], ["Mg", "4i", 0, 0.373, 0], ["Mg", "8p", 0.2304, 0.1785, 0], ["In", "2c", 0.5, 0, 0.5], ["In", "8q", 0.1043, 0.2632, 0.5], ["In", "8q", 0.1401, 0.0743, 0.5], ["Ga", "8q", 0.1559, 0.3975, 0.5]], "relaxed_in": "r²SCAN", "starting_structure": "a calculated one from the Alexandria database"}, "values": {"plasma_frequency_eV": 6.27, "rms_fermi_velocity_1e5_m_per_s": 9.96, "resistivity_times_mean_free_path_1e-16_ohm_m2": 13.5, "lowest_plasma_frequency_eV": 5.45, "highest_plasma_frequency_eV": 7.17, "resistivity_times_mean_free_path_along_best_axis_1e-16_ohm_m2": 10.7, "resistivity_times_mean_free_path_along_worst_axis_1e-16_ohm_m2": 16.7}, "ground_state": {"method": "r²SCAN", "program": "dft", "energy_above_hull_meV_per_atom": 38, "magnetic_order": "none"}, "notes_on_the_results": {"notes": ["The plasma frequency is 7.17 eV along c, 6.07 along a and 5.45 along b, with a root mean square of 6.27. On their own k-mesh, these sums have 0.33 states per eV and atom at the Fermi level.", "The resistivity times λ is 10.7 × 10⁻¹⁶ Ω m² along c, 14.3 along a and 16.7 along b, with a harmonic mean of 13.5.", "The remaining notes are on the crystal's structure and ground state.", "Started from a learned potential's guess instead, DFT relaxes the crystal into another form, with space group Cmmm and 21.66 Å³ per atom, which is 8 meV per atom lower, and which the energy above the hull doesn't count."]}, "run_times": {"this_property": ["r²SCAN single point with band energies, 22 runs (24 atoms, 108 k-points): from 27 s (bands at 36 k-points) to 7.4 min (bands at 1,240 k-points) on 16 vCPUs (Intel Xeon), summing to 63 min.", "BoltzTraP2, band interpolation and Boltzmann transport, 5 runs (24 atoms): from 5 s (12 bands, 36 irreducible k-points) to 24 s (15 bands, 1,240 irreducible k-points) on 4 vCPUs (Intel Xeon), summing to 64 s.", "BoltzTraP2, band interpolation and Boltzmann transport, 2 runs (24 atoms, 15 bands): 62 s (3,505 irreducible k-points) and 5.3 min (9,280 irreducible k-points) on 32 vCPUs.", "Together these used 20 vCPU-hours."]}}